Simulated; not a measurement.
{"formula": "CaRuB4", "space_group": "Pbam", "property": "plasma frequency and Fermi velocity", "method": {"name": "r²SCAN", "program": "The DFT code and BoltzTraP2 26.3.1", "known_error": "In our tests on 28 metals, its plasma frequencies missed the measured ones by 13% in the median and were mostly too high, most of all in the magnets Fe and FeSn, at 1.7 and 2.6 times the measured."}, "notes": ["BoltzTraP2 interpolated the bands from 161 irreducible k-points. The sums over the Fermi surface are at 300 K, without spin–orbit coupling. The plasma frequency is Drude's, unscreened. All electrons are taken to have one mean free path λ, which isn't calculated. Correlations that make electrons heavier are left out."], "values": {"plasma_frequency_eV": 2.86, "rms_fermi_velocity_1e5_m_per_s": 3.14, "resistivity_times_mean_free_path_1e-16_ohm_m2": 19.7, "lowest_plasma_frequency_eV": 1.71, "highest_plasma_frequency_eV": 4.04, "resistivity_times_mean_free_path_along_best_axis_1e-16_ohm_m2": 9.93, "resistivity_times_mean_free_path_along_worst_axis_1e-16_ohm_m2": 59.4}, "structure": {"cell": {"a": 5.963, "b": 11.548, "c": 3.523}, "sites": [["Ca", "4g", 0.1285, 0.1506, 0], ["Ru", "4g", 0.1337, 0.4131, 0], ["B", "4h", 0.0249, 0.6914, 0.5], ["B", "4h", 0.1124, 0.5468, 0.5], ["B", "4h", 0.1364, 0.9691, 0.5], ["B", "4h", 0.2152, 0.8156, 0.5]], "relaxed_in": "r²SCAN", "starting_structure": "a calculated one from the Alexandria database"}, "ground_state": {"method": "r²SCAN", "program": "dft", "energy_above_hull_meV_per_atom": 27, "magnetic_order": "none"}, "notes_on_the_results": {"notes": ["The plasma frequency is 4.04 eV along c, 2.32 along a and 1.71 along b, with a root mean square of 2.86. On their own k-mesh, these sums have 0.32 states per eV and atom at the Fermi level.", "The resistivity times λ is 9.93 × 10⁻¹⁶ Ω m² along c, 29.0 along a and 59.4 along b, with a harmonic mean of 19.7."]}, "run_times": {"this_property": ["r²SCAN single point with band energies, 3 runs (24 atoms, 210 k-points): from 16 s (bands at 320 k-points) to 34 s (bands at 161 k-points) on 16 vCPUs, summing to 67 s.", "BoltzTraP2, band interpolation and Boltzmann transport, 2 runs (24 atoms): 2 s (7 bands, 66 irreducible k-points) and 3 s (8 bands, 161 irreducible k-points) on 4 vCPUs (AMD EPYC).", "Together these used 18 vCPU-minutes."]}}